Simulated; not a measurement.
{"property": "core-level binding energies and their shifts (XPS)", "surface": "bare β-Si₃N₄(10-10)", "species": "H2O (water), adsorbed whole. Its O is bonded to 1 Si of the surface.", "structure_from": "r²SCAN+rVV10 in our DFT code relaxed it, after a search with a learned potential. It's the lowest structure found in which the adsorbate stays whole, and its reactions, which may lead lower, weren't searched for. In that functional it lies at -1.50 eV from the clean slab and the free adsorbate.", "series": ["Core levels after adsorption of the hydrides of C, N, O and F on bare β-Si₃N₄(10-10), changing the element", "Core levels after adsorption of water and the alcohols, ROH, on bare β-Si₃N₄(10-10), changing the group R", "Core levels after adsorption of OHx on bare β-Si₃N₄(10-10), changing the number of H", "Core levels after adsorption of oxidants on bare β-Si₃N₄(10-10), changing the oxidant"], "slab": "The slab was cut from the bulk crystal, with six planes of Si. Its lowest layers are held at the bulk's places, and their cut bonds are capped with H. Its top was annealed with the learned potential PET-MAD-S 1.6, and r²SCAN+rVV10 then chose among several forms. Here its cell has 36 Si, 48 N, 14 H and O in all, on 1.32 nm², which makes 0.76 of the added species per nm². This is the cleaved face, on which half of the threefold Si atoms have sunk towards a fourth N. It has states in the gap.", "definition": "A binding energy is the energy that takes one electron out of that atom's core shell, with the other electrons relaxed and the nuclei held, as in the main line of an X-ray photoelectron spectrum (XPS). It counts from the clean face's vacuum level, with the substrate's own lines held where they are on the clean face, as spectra are aligned in practice. A measured spectrum counts from the sample's Fermi level, and so lies several eV lower, so it's the distances between the lines here, the substrate's included, that compare with one. A shift is this line less the other, so that a positive one is a higher binding energy. Its initial-state part is the change in the depth of the shell's Kohn–Sham level without a hole, and its final-state part is the rest, which is negative where the hole is better screened. Satellites, multiplets and vibrations are left out.", "method": "Plane-wave PAW DFT in VASP 6.6.1, in r²SCAN, HSE06 and PBEsol, all on that one structure, with a cutoff of 450 eV, real-space projectors, Gaussian smearing of 0.05 eV, the Γ point, and the Coulomb kernel cut off across the vacuum. The PAW files are Si_GW, N_GW, H and O. Each energy is the difference of two self-consistent total energies, with and without the hole (ΔSCF). The hole is spherical and has no spin, and the rest of the core is frozen. The runs have no spin. The electron leaves the slab. Our own classical correction turns the thin slab, with a hole in every cell, into a thick solid with one hole. It treats the hole as a charge in a layered dielectric (after Komsa and Pasquarello, Phys. Rev. Lett. 110, 095505, 2013), whose permittivity is the slab's own answer to a field in r²SCAN. With a hole the bands' fillings are held, with few or no empty bands, so VASP's warnings of too few bands and of their order are expected. The energy is minimised until a step gains under 3 meV, or for at most 16 steps (twice, if those still gain over 30), in PBEsol from the ground state's orbitals, and then in each other functional from the last one's. That aims at the state which grows out of the ground state, though where the hole pulls an empty level down, electrons can drift into it. Charges are Bader's, from critic2, and count the hole's own. They're only a rough guide to a shift, since a hole makes its atom's basin swell, and the border between two atoms of one element moves easily. So a species' gain of Bader electrons overstates what the hole draws from the slab, most of all where its atom is bonded to the surface. A bond here is a distance within about 0.4 Å of the sum of two covalent radii.", "scale": "The calculation gives only differences, so each functional is made to match one measured line of each element, which no shift depends on: O 1s at 539.9 eV in H2O gas (as given by Ozaki et al., 2016); Si 2p3/2 at 107.1 eV in SiH4 gas (our estimate from the 107.3 eV that Ozaki et al., 2016 give for Si 2p, which we take for the doublet's centre); N 1s at 405.52 eV in NH3 gas (as given by Jana and Herbert, 2023).", "known_errors": "Our lab check was on OH, water and small molecules on oxides, half of them on TiO₂. r²SCAN missed 14 measured shifts between two lines of one element in one sample by 0.30 eV on average, or 11% of their mean size (HSE06 by 0.31 eV and PBEsol by 0.29 eV), and by 1.1 at most, and had the right sign in 14 of the 14 of 0.2 eV or more. It missed 4 distances between lines of unlike elements by 0.34 eV on average, or 0.16% (HSE06 by 0.26 eV and PBEsol by 0.53 eV), and by 0.5 at most. That met our own marks. It had no case like this one, with such a species on this sort of substrate, so these values' errors may be larger. On the molecules by which we chose the PAW files, r²SCAN's shifts differed on average from those of all-electron PySCF, whose whole core relaxes, by 0.03 eV for O (2%; 8 molecules; 0.05 eV in the final-state part alone), 0.18 eV for Si (7%; 6 molecules; 0.11 eV in the final-state part alone) and 0.04 eV for N (1%; 8 molecules; 0.02 eV in the final-state part alone). In tests on a few insulators and semiconductors, a line moved by 0.03 eV on average and 0.16 at most with the holes twice as far apart, at the same coverage (21 holes, in PBEsol); by 0.03 eV on average and 0.10 at most with a thicker slab (9 holes, in PBEsol); by 0.01 eV on average and 0.08 at most with a finer k-mesh (15 holes, in PBEsol); by 0.03 eV on average and 0.13 at most with a cutoff of 600 eV and exact projectors (9 holes, in r²SCAN). Between our thin slabs of one compound, the distance of the substrate's own lines from each other varies by up to about 0.4 eV (0.7 in SrTiO₃). No shift of a surface species from a free molecule was checked against measurements, and such a one also has the error of the face's vacuum level. The lines are for this coverage, and include the field of the species in the other cells. In three PBEsol tests outside metals, a quarter of the coverage moved a line by 0.14 to 0.37 eV, or 14 to 27% of the species' change to the vacuum level. A line also depends on its structure: bonds 0.02 Å shorter moved one molecule's Hf 4f by 0.22 eV.", "substrate": {"about": "Its own lines are of a hole on one atom near the clean slab's middle, which is only 2 Å under its outermost atoms, moved by their initial-state shifts to the mean of that element's atoms there.", "binding_energy_eV": {"Si 2p3/2": {"r²SCAN": 107.39, "HSE06": 107.44, "PBEsol": 107.27}, "N 1s": {"r²SCAN": 403.51, "HSE06": 403.59, "PBEsol": 403.66}}, "standard_deviation_of_those_atoms'_levels_in_r²SCAN_eV": {"Si": 0.34, "N": 0.62}, "electronic_permittivity_in_the_slab's_middle_in_r²SCAN": 4.0, "change_of_the_vacuum_level_from_the_clean_face's_in_r²SCAN_eV": -1.13}, "lines": [{"line": "O 1s", "atom": "O1", "which_is": "O in H2O, bonded to 2 H, and to Si of the surface", "atoms_like_it_with_itself": 1, "bond_lengths_ang": {"H": [0.97, 0.97], "surface Si": [1.87]}, "height_over_the_clean_face's_outermost_heavy_atom_ang": 2.0, "rerun": "So r²SCAN and HSE06 were run again from r²SCAN's own ground state, which stops sooner, with less of that transfer, and those are the values here. Where a transfer is real, the first value may be the better one. PBEsol's correction for the images takes the new dipole too. At first r²SCAN gave 542.86 eV.", "doubt": "Its energy was slow to settle, probably as electrons drifted into a level that the hole pulls down. So every functional's value may include some or all of that transfer, and a measured line may be split, or lie higher. ", "binding_energy_eV": {"r²SCAN": 543.04, "HSE06": 543.06, "PBEsol": 542.84}, "shifts": [{"from": "free H2O's O bonded to 2 H", "eV": {"r²SCAN": 3.14, "HSE06": 3.16, "PBEsol": 2.94}, "initial-state_part_in_r²SCAN_eV": 5.1, "final-state_part_in_r²SCAN_eV": -1.96}], "in_r²SCAN": {"bader_charge_without_and_with_the_hole_e": [-1.42, null], "species'_gain_of_bader_electrons_with_the_hole": 0.19, "correction_for_the_hole's_images_already_included_eV": 2.2}}, {"line": "Si 2p3/2", "atom": "Si2", "which_is": "surface Si bonded to 3 N, and to O of the species", "atoms_like_it_with_itself": 1, "bond_lengths_ang": {"N": [1.65, 1.67, 1.68], "species O": [1.87]}, "height_over_the_clean_face's_outermost_heavy_atom_ang": 0.2, "binding_energy_eV": {"r²SCAN": 108.57, "HSE06": 108.66, "PBEsol": 108.42}, "shifts": [{"from": "the substrate's own line", "eV": {"r²SCAN": 1.18, "HSE06": 1.22, "PBEsol": 1.15}, "initial-state_part_in_r²SCAN_eV": 0.93, "final-state_part_in_r²SCAN_eV": 0.25}], "in_r²SCAN": {"bader_charge_without_and_with_the_hole_e": [3.1, 3.11], "correction_for_the_hole's_images_already_included_eV": 1.92}}], "agreement_of_the_functionals": {"shifts_whose_sign_they_agree_on": 2, "shifts_whose_sign_they_disagree_on": 0, "their_mean_span": "0.15 eV, or 7% of the shifts' mean size"}, "clean_face's_top_atoms'_binding_energies_in_r²SCAN_eV": ["Si bonded to 3 N, 0.1 Å deep: 108.28", "Si bonded to 4 N, 0.7 Å deep: 106.92", "Si bonded to 4 N, 0.6 Å deep: 108.38"], "structure": {"about": "In Å, with z along the outward normal. The atoms with lines are numbered, and the rest of the species and the slab's nearest atoms follow.", "cell_ang": [[11.558, 0.0, 0.0], [-1.572, 11.451, 0.0], [0.0, 0.0, 19.0]], "atoms": ["O1 0.00 0.00 0.00", "Si2 0.19 0.28 -1.83", "H -0.43 -0.85 0.20", "H 0.79 0.12 0.54", "N -0.84 -0.88 -2.40", "N -0.31 1.86 -2.07", "N 1.83 0.00 -2.06", "Si 0.71 2.98 -3.02", "Si 2.79 1.16 -3.02", "Si -1.83 2.35 -2.61", "Si 2.52 -1.44 -2.62", "Si -0.35 -2.53 -2.78", "Si -2.54 -0.62 -2.78", "N 1.60 1.89 -4.08", "N 1.41 -2.71 -2.56", "N -2.96 1.10 -2.56"]}, "run_times": ["the ground state of a slab in VASP, in PBEsol and then r²SCAN and then HSE06, with its answer to a field (99 atoms): 561 s on 16 vCPUs (AMD EPYC).", "a core hole of a slab in VASP, in PBEsol and then r²SCAN and then HSE06, 2 runs (99 atoms): 245 to 639 s each on 16 vCPUs (AMD EPYC, Intel Xeon).", "a core hole of a slab in VASP, in r²SCAN and then HSE06 (99 atoms): 427 s on 16 vCPUs (AMD EPYC)."]}